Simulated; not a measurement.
{"property": "migration barrier of a dopant or an impurity", "host": "SnO", "host_structure": "tetragonal", "guest": "Br", "defect": "interstitial Br", "charge": -1, "unpaired_electrons": 0, "choice_of_charge": "A rough first look in r²SCAN tried the charges +1 and −1. This one was taken as the usual ion. It needn't be the stable one at a given Fermi level.", "definition": "The highest point of the lowest path that was found on which the guest can travel without end in at least one direction, counted from the defect's lowest form (a form is a relaxed local minimum), at a fixed charge and spin. As for diffusion in equilibrium, the path needn't pass through that form, though a guest that starts there has to get out of it first. The guest may take a host atom's site while that atom stays beside it (within 3.3 Å for the lowest form, unless the path has a lower one, and about 4.7 Å on the way, or 0.3 Å more in the larger cell). It leaves out the energy to form the defect, and any trapping at others.", "method": "Plane-wave PAW DFT in our DFT code, on the host's r²SCAN lattice, with the supercell fixed and all atoms free. Forms were relaxed from many starts and joined by climbing-image elastic bands, in r²SCAN at 420 eV, in 64 sites with one mean-value k-point. The search then went on from its low forms and hops in 216 sites with one mean-value k-point. In all it took 137 relaxations and 185 bands in r²SCAN. r²SCAN's barrier is from single points on the deciding structures, at 520 eV with 2×2×2 k-points. HSE06's adds to each of those the change from r²SCAN to HSE06 in the 64-site cell, where both relaxed the forms and the bands. HSE06 had no search of its own. The barrier has no spin polarisation. Single points at 420 eV, with the searches' k-points, then tested the lowest form and the highest saddle against r²SCAN's triplet and, if that lay under 2.5 eV above, against a start with opposite spins. Warnings about magnetism can come from those. A charged cell has a uniform background, and no correction, which would nearly cancel in a barrier. There is no zero-point, thermal, spin–orbit or added dispersion term.", "known_errors": "Against measured barriers of interstitials, r²SCAN missed 13 in covalent semiconductors, mostly silicon, by 0.11 eV on average (at worst 0.75 too low); 5 of H, Li and He in TiO₂, SnO₂ and In₂O₃ by 0.42 eV on average (at worst 1.15 too low); and 10 loosely measured ones, most in nitrides, by 0.43 eV on average (at worst 1.15 too low). HSE06 did about as well. None was of a halogen or in HfO₂, ZrO₂ or Al₂O₃, and a measured barrier can include trapping or be along a harder direction. The search can miss a lower form or path. A second one, with other random starts and twice the effort, moved 3 of 97 barriers by over 0.1 eV. VASP, on the same structures, came within 0.02 eV of 18 r²SCAN barriers of closed-shell defects in hosts with a gap, on average, and 0.11 at worst.", "doubts": ["Some of these results are doubtful; see the notes after them."], "migration_barrier_eV": {"r2SCAN": 0.22, "HSE06": 0.24}, "r2SCAN_barrier_is_for_travel": "within the (0 0 1) plane", "directions": {"about": "These are r²SCAN's as relaxed, and those by extent count from form A. Directions and planes are in the conventional cell, and stand for their equivalents, which together may span more dimensions than one path does. All but the lowest had a lighter search, and so are upper bounds.", "r2SCAN_barriers_by_extent_of_travel_eV": {"within the (0 0 1) plane": 0.22, "in all three dimensions": 1.39}}, "path": {"about": "Structures and energies here are r²SCAN's as relaxed, before the final single points, and energies count from form A. A letter stands for all of a form's copies by symmetry, and a hop may be taken either way. Up to five of the lowest forms are listed, with those on the path. Other atoms than those named may lie well off their sites.", "forms": {"A": {"r2SCAN_energy_eV": 0.0, "is": "Br between the sites, with a displaced Sn atom 2.7 Å from it. Nearest to the guest are 1 Sn at 2.66 Å, 5 O at 3.06 to 3.32 Å and 4 Sn at 3.09 to 3.25 Å."}, "B": {"r2SCAN_energy_eV": 0.01, "is": "Br between the sites, with a displaced Sn atom 2.7 Å from it. Nearest to the guest are 1 Sn at 2.67 Å, 4 Sn at 3.18 to 3.19 Å and 8 O at 3.32 to 3.33 Å."}, "C": {"r2SCAN_energy_eV": 0.11, "is": "Br between the sites. Nearest to the guest are 1 Sn at 2.58 Å, 2 Sn at 2.92 to 2.93 Å and 2 O at 2.95 to 3.12 Å."}, "D": {"r2SCAN_energy_eV": 0.11, "is": "Br between the sites. Nearest to the guest are 1 Sn at 2.64 Å, 2 Sn at 2.90 Å, 5 O at 2.91 to 3.27 Å and 2 Sn at 3.20 Å."}, "E": {"r2SCAN_energy_eV": 0.12, "is": "Br between the sites. Nearest to the guest are 1 Sn at 2.58 Å, 2 Sn at 2.86 to 2.88 Å and 2 O at 2.92 to 3.03 Å."}}, "hops": [{"hop": 1, "between": ["E", "C"], "largest_moves": "O by 0.8 Å", "r2SCAN_energies_along_it_eV": [0.12, 0.16, 0.14, 0.12, 0.11]}, {"hop": 2, "between": ["E", "E"], "largest_moves": "Br by 3.0 Å, Sn by 1.2 Å, O by 1.1 Å and Sn by 1.0 Å", "r2SCAN_energies_along_it_eV": [0.12, 0.18, 0.19, 0.22, 0.18, 0.22, 0.18, 0.12], "is_the_highest": true}], "a_sequence_of_hops_that_repeats": [1, 2, 1], "at_the_highest_saddle": "Nearest to the guest are 2 Sn at 2.67 to 2.71 Å, 2 O at 2.88 to 2.97 Å, 2 Sn at 3.00 to 3.18 Å and 1 O at 3.21 Å.", "r2SCAN_top_of_the_lowest_path_found_that_passes_through_A_as_relaxed_eV": 0.44}, "r2SCAN_as_relaxed_by_sites_in_the_supercell_eV": {"64": 0.31, "216": 0.22}, "structures": {"about": "The cells are the host's r²SCAN ones. The atoms are those within 4.5 Å of the guest, in Å from it, as r²SCAN relaxed them. The saddle needn't lie beside the lowest form.", "space_group": "P4/nmm (129)", "conventional_cell_ang": [[3.808, 0.0, 0.0], [0.0, 3.808, 0.0], [0.0, 0.0, 4.94]], "supercell_ang": [[-11.423, 11.423, 0.0], [-11.423, -11.423, 0.0], [11.423, 0.0, 14.819]], "lowest_form": ["Br 0.00 0.00 0.00", "Sn -0.10 0.38 -2.64", "O -0.81 2.24 -1.93", "Sn 1.97 -1.80 1.57", "Sn -1.99 -1.84 1.56", "Sn 1.87 2.10 1.54", "O 0.02 -1.81 2.65", "Sn -1.98 2.07 1.54", "O 0.04 -1.87 -2.68", "O 1.90 0.18 2.68", "O -1.97 0.07 2.67", "O 2.25 0.17 -2.51", "O -0.09 2.05 2.70", "O -2.18 -0.10 -2.61", "Sn 0.02 -3.48 -1.20", "Sn -0.04 0.12 3.78", "Sn -3.77 0.11 -1.23", "Sn 3.81 0.20 -1.13", "Sn -0.15 4.01 -1.10", "Sn 2.09 -1.82 -3.52"], "highest_saddle": ["Br 0.00 0.00 0.00", "Sn -1.21 0.81 2.24", "Sn 1.35 -1.96 -1.31", "O 1.32 0.62 -2.49", "O -0.52 -1.64 -2.42", "Sn 1.27 2.41 -1.25", "Sn -2.56 -1.51 -1.13", "O 0.93 0.69 3.00", "O -0.72 2.38 -2.32", "O -0.99 -1.27 3.01", "O -2.52 0.34 -2.29", "Sn 2.90 0.57 1.74", "Sn -0.61 0.40 -3.43", "Sn -2.54 2.28 -1.09", "Sn -0.84 -3.18 1.75", "O 2.88 -1.28 2.92", "O 3.08 -1.56 -2.57", "Sn 1.00 -1.28 4.07", "O 1.00 -3.19 2.93", "O -0.95 2.66 3.47"]}, "notes_on_the_results": {"doubts": ["The lowest form's or the saddle's largest moves, in the smaller cell and then in HSE06, add up to over 0.8 Å, so HSE06's value is less sure."]}, "warnings_in_any_run_including_those_set_aside": {"cutoff_below_recommended": "The cutoff of 420 eV is below the recommended 500 eV.", "neb_end_point": "The first end point is at least 0.010 eV higher than another geometry on the same side of the energy maximum, so the barrier from this end point is underestimated.", "barrier_in_doubt": "The path is highest at an end point, so it has no barrier, to the accuracy of force_tolerance.", "lost_moment": "An atom or the cell lost its initial magnetic moment."}, "run_times": ["a first look at one charge, with several r²SCAN relaxations side by side, in our DFT code (65 atoms): 215 s on 16 vCPUs (AMD EPYC).", "a stretch of the search, which is many r²SCAN relaxations and elastic bands, in our DFT code, 9 runs (65 to 217 atoms): 4,658 to 6,995 s each on 16 vCPUs (AMD EPYC).", "r²SCAN single point, in our DFT code, 2 runs (65 atoms): 10 to 11 s each on 16 vCPUs (AMD EPYC).", "r²SCAN single point, at the higher cutoff and on the finer mesh, in our DFT code, 7 runs (217 atoms): 318 to 369 s each on 16 vCPUs (AMD EPYC).", "relaxations in r²SCAN and then in HSE06, in our DFT code, 3 runs (65 atoms): 82 to 91 s each on 16 vCPUs (AMD EPYC).", "elastic bands in r²SCAN and then in HSE06, with their ends' relaxations, in our DFT code, 4 runs (65 atoms): 418 to 1,149 s each on 16 vCPUs (AMD EPYC).", "HSE06 single point, in our DFT code (65 atoms): 57 s on 16 vCPUs (AMD EPYC).", "r²SCAN single points that test a closed shell against spin-polarised states, in our DFT code (217 atoms): 701 s on 16 vCPUs (AMD EPYC).", "r²SCAN and HSE06 single points that test a closed shell against spin-polarised states, in our DFT code, 2 runs (65 atoms): 220 to 362 s each on 16 vCPUs (AMD EPYC)."]}